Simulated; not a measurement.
{"material": "amorphous Si₅₀K₂₉P₂₁ oxide", "nominal_atomic_percent": {"K": 10.86, "O": 62.55, "P": 7.87, "Si": 18.73}, "how_its_cells_were_made": "The learned potential PET-MAD-S 1.6 cooled 6 melts of about 98 atoms (starting temperature 3200 to 4100 K) at 70 to 91 K/ps, with its pressure corrected to DFT's, to 45% of their starting temperature, and then to 300 K in a few ps. VASP, in r²SCAN+rVV10 without spin, then relaxed each glass's atoms and volume at 0 K. Springs kept the hot anions from pairing. So fast a quench leaves more disorder than a real glass has, and the composition may really crystallise or unmix.", "cell": "Number 5 of 6. One cell's values scatter about the glass's.", "atoms_in_the_cell": {"K": 10, "O": 61, "P": 8, "Si": 18}, "structure": {"method": "A learned potential's quench, last relaxed in r²SCAN+rVV10 by our DFT code.", "cubic_cell_side_angstrom": 11.547, "positions_angstrom": {"K": [[3.78, 7.25, 8.66], [7.38, 9.69, 7.57], [7.11, 1.25, 11.14], [9.49, 5.17, 6.19], [5.12, 6.46, 4.89], [1.3, 10.88, 9.28], [10.51, 6.13, 0.45], [0.29, 7.98, 4.28], [4.12, 3.34, 8.74], [2.43, 7.08, 1.19]], "O": [[8.95, 3.13, 10.2], [2.65, 9.8, 11.41], [11.44, 4.09, 10.35], [0.92, 1.13, 4.86], [10.37, 3.8, 1.52], [0.33, 10.95, 0.65], [11.27, 7.08, 6.73], [7.14, 9.08, 1.58], [2.85, 8.05, 3.53], [1.22, 3.48, 2.37], [3.92, 9.27, 5.61], [1.17, 8.44, 8.35], [9.89, 0.66, 4.39], [1.62, 1.79, 0.39], [11.41, 6.44, 9.19], [7.65, 0.38, 5.36], [5.34, 8.94, 3.49], [10.86, 9.05, 10.74], [10.66, 2.37, 6.32], [3.55, 3.64, 1.23], [3.67, 0.59, 9.52], [5.75, 6.79, 2.09], [4.51, 11.19, 1.07], [1.58, 2.07, 7.21], [8.39, 3.51, 7.78], [3.46, 10.74, 3.35], [11.06, 1.99, 8.84], [8.34, 5.41, 9.4], [6.58, 3.58, 9.66], [8.78, 10.15, 9.73], [6.16, 4.29, 1.46], [5.94, 2.35, 5.35], [8.99, 8.07, 3.14], [7.72, 6.29, 4.39], [8.8, 7.69, 10.46], [6.13, 0.12, 8.91], [10.14, 5.94, 3.58], [2.63, 11.42, 6.43], [2.24, 5.2, 9.51], [10.85, 3.07, 3.93], [6.8, 6.26, 11.31], [5.29, 11.47, 6.21], [10.15, 8.46, 8.48], [6.56, 7.45, 8.88], [5.31, 1.81, 1.85], [10.65, 1.54, 11.24], [0.21, 8.33, 1.57], [8.3, 10.61, 3.4], [8.24, 5.99, 1.93], [2.98, 1.43, 2.58], [4.97, 10.13, 10.46], [11.29, 1.49, 2.17], [9.61, 9.92, 1.3], [4.41, 4.41, 6.23], [9.36, 10.08, 5.67], [3.37, 2.14, 5.23], [4.68, 3.81, 3.61], [4.24, 10.12, 8.11], [5.61, 0.3, 3.65], [4.64, 8.71, 0.87], [0.29, 4.28, 7.79]], "P": [[9.57, 8.92, 9.87], [8.84, 11.12, 4.78], [7.95, 3.87, 9.14], [11.52, 7.6, 8.09], [11.24, 3.06, 2.42], [4.06, 10.01, 0.2], [4.77, 11.18, 9.22], [8.78, 6.48, 3.37]], "Si": [[4.34, 0.46, 2.57], [0.23, 0.98, 0.68], [4.97, 3.36, 2.07], [10.52, 2.75, 10.17], [0.13, 2.71, 7.54], [4.59, 3.28, 5.18], [10.98, 1.75, 4.89], [3.75, 9.26, 3.93], [8.53, 9.38, 2.34], [2.18, 1.32, 5.89], [4.0, 10.57, 6.54], [6.74, 5.78, 1.28], [2.4, 2.57, 1.61], [5.74, 8.4, 2.04], [7.49, 6.73, 9.9], [11.12, 9.5, 0.79], [6.08, 0.78, 5.09], [0.72, 5.01, 9.22]]}}, "density": {"method": "The volume that VASP's r²SCAN+rVV10 gave after the learned potential's quench.", "known_error": "It was 4% from the measured density (root mean square) in 45 oxide glasses and dense films.", "g_per_cm3": 2.29}, "thermal_conductivity": {"method": "Calculated by the harmonic theory of Allen and Feldman, in r²SCAN+rVV10 without spin, by our plane-wave PAW DFT code. That relaxed the cell's atoms again at its volume, to 0.003 eV/Å, and found its force constants by perturbation theory, at 500 eV and Γ. They were interpolated to 4×4×4 wavevectors, with the long-ranged forces of the Born charges. A mode's diffusivity sums its couplings to the others by the heat flux, and we gave that sum's delta function a Gaussian's standard deviation of 1.4 meV, which is four spacings of the lower half of the modes. The modes have Bose–Einstein statistics, and the structure is frozen at every temperature. Anharmonicity, the long free paths of sound waves, any electrons' heat and a film's interfaces are left out.", "known_error": "It usually reads low, and it failed its check on films. For about 55 bulk oxide glasses at room temperature, it gave a median 0.8 of the measured value, and 0.65 to 1.1 for eight in ten. About a quarter of those were measured as diffusivities, which we multiplied by our own heat capacities. For 19 oxide and nitride films the median was 0.8 too, but that range was 0.5 to 1.6, and it predicted the changes between one laboratory's films no better than assuming none. In–Zn and In–Ga–Zn oxides read 0.45 to 0.75, and no oxide of Hf or Zr could be checked. Other temperatures are nearly unchecked, and the cold values can be much lower still, as Si₃N₄'s was at 100 K.", "at_300_k_w_per_m_k": 0.556, "along_x_y_and_z_at_300_k_w_per_m_k": [0.566, 0.501, 0.601], "by_temperature_w_per_m_k": {"100 K": 0.312, "150 K": 0.404, "200 K": 0.47, "250 K": 0.518, "300 K": 0.556, "400 K": 0.61, "500 K": 0.644, "600 K": 0.667}}, "dielectric_response": {"method": "Perturbation theory in r²SCAN+rVV10 by our DFT code, on a shifted 2×2×2 mesh, with the ions' part from the harmonic modes at Γ. One soft mode can dominate that part in a cell.", "known_error": "These weren't themselves checked against measurements. In 356 oxide cells both constants were a median 2% above those of a method in VASP, whose static constant erred by about 25% against measured oxides. That one was 1.6 to 1.8 times too high for five of nine films with much La or Zr, and only 0.4 to 0.6 of the four highest measured constants, those of Nb₂O₅, SrTa₂O₆, LaLuO₃ and a bismuth borate.", "electronic_dielectric_constant": 2.16, "static_dielectric_constant": 5.49, "mean_born_charges_e": {"K": 1.18, "O": -1.54, "P": 3.25, "Si": 3.12}}, "run_times": ["r²SCAN+rVV10 relaxation, perturbation theory with a field and Allen–Feldman sums in our DFT code (97 atoms): 493 s on 16 vCPUs (AMD EPYC)."]}